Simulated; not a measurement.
{"formula": "LaGaO3", "space_group": "Pnma", "property": "the elastic constants, and the bulk, shear and Young's moduli", "method": {"name": "small strains, starting from the crystal as relaxed in revPBE+D3", "program": "our DFT code", "run_in": "revPBE+D3", "as_run": ["Our DFT code strained the relaxed crystal, in revPBE+D3."], "in_general": "The cell is strained slightly along each independent direction, its atoms are relaxed, and the elastic constants are read from the stresses, in the ground state's own method and magnetic order. The moduli are Hill's means for a dense polycrystal at 0 K. They say how a perfect crystal gives at first, and nothing of when it yields or breaks. Our DFT code, VASP or ABINIT gives the forces and stresses, and our own scripts fit the constants to them. Outside our DFT code they also relax the atoms, and they correct VASP's stress for its cutoff."}, "notes": ["Our DFT code strained the relaxed crystal, in revPBE+D3."], "structure": {"cell": {"a": 5.538, "b": 7.823, "c": 5.532}, "sites": [["La", "4c", 0.03, 0.25, 0.4931], ["Ga", "4a", 0, 0, 0], ["O", "4c", -0.0128, 0.25, 0.9245], ["O", "8d", 0.2174, 0.5404, 0.7181]], "relaxed_in": "revPBE+D3", "starting_structure": "a measured one from the Crystallography Open Database"}, "values": {"bulk_modulus_in_GPa": 160, "shear_modulus_in_GPa": 80, "Young's_modulus_in_GPa": 205}, "notes_on_the_results": {"notes": ["Elastic constants in GPa (atoms relaxed under strains of about 1%, x along a and y in the plane of a and b): C₁₁ = 241, C₁₂ = 99.8, C₁₃ = 105, C₂₂ = 248, C₂₃ = 133, C₃₃ = 291, C₄₄ = 91.7, C₅₅ = 67.8, C₆₆ = 96.2.", "A polycrystal, by Hill's mean: bulk modulus 160 GPa, shear modulus 79.6 GPa, Young's modulus 205 GPa, Poisson's ratio 0.29."]}, "run_times": {"this_calculation": ["Our DFT code, revPBE+D3 relaxation in a fixed cell for the elastic constants, 6 runs (20 atoms, 72 k-points): from 12 s to 18 s (both of those: 5 steps) on 16 vCPUs (AMD EPYC), summing to 98 s.", "Our DFT code, revPBE+D3 relaxation in a fixed cell for the elastic constants (20 atoms, 72 k-points, 1 step): 12 s on 4 vCPUs (AMD EPYC).", "Together these used 27 vCPU-minutes."]}}